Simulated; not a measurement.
{"title": "Selective deposition: MoCl₅ [molybdenum pentachloride] on a layer of the inhibitor AcOH [acetic acid] on amorphous Al₂O₃ with 7.2 OH per nm²", "layer": {"each_molecule_binds_by": "AcOH + OH* → C₂H₃O₂* + H₂O", "molecules_in_the_full_cell": 6, "molecules_per_nm2": 5.4, "note": "The layer is taken as given here, whether or not it would form and last at a process's temperature."}, "notation": "A star marks what is bound to the surface, and an inhibitor's group is written as its formula in square brackets.", "series": [{"series": "Selective deposition: MoCl₅ [molybdenum pentachloride] on a layer of AcOH [acetic acid] on each surface", "what_changes": "the surface"}, {"series": "Selective deposition: each precursor on a layer of AcOH [acetic acid] on amorphous Al₂O₃ with 7.2 OH per nm²", "what_changes": "the precursor"}, {"series": "Selective deposition: MoCl₅ [molybdenum pentachloride] on a layer of each inhibitor on amorphous Al₂O₃ with 7.2 OH per nm²", "what_changes": "the inhibitor"}], "method": {"slab": "The slab was cut from a glass that the learned potential PET-MAD-S 1.6 quenched from the melt, and that r²SCAN+rVV10 relaxed to zero stress. Its lower part is held, and carries three split water molecules. That potential placed the water, and annealed the slab, and r²SCAN+rVV10 then chose among several forms. Learned potentials proposed the layer's packing. For this record DFT relaxed all but the 52 held atoms of the slab's 141 (Al₃₆C₁₂H₂₆O₆₇), in a periodic cell of 10.36 by 10.70 Å at 90° (1.11 nm²) that is 30 Å high. Those atoms and that height are the full layer's.", "dft": "Plane-wave PAW DFT, with a cutoff of 540 eV (around which the plane waves fade out), the Γ point alone, Gaussian smearing of 0.01 eV and a dipole correction. Each gas is one molecule in a box, at the same cutoff. Structures were converged on r²SCAN+rVV10's own forces, to 0.05 eV/Å, or at worst 0.1, unless a doubt says otherwise, by our optimiser, in which a learned potential only chooses the next point. Each energy is then a single point with a search for lower electronic states, magnetic ones included. The values in HSE06-D3(BJ), optB88-vdW and rev-vdW-DF2 are such single points on r²SCAN+rVV10's structures, and not those methods' own minima or saddles.", "search": "The structures were proposed by the potential PET-MAD (PET-MAD-S 1.6, learned from r²SCAN without spin), with D3(BJ) added. For binding, the whole precursor was dropped on the layer from up to 32 starts, and the lowest were briefly annealed with the layer. A reaction's own start counts as bound too, unless the potential's way in to it has a hump that would hinder it. A lower start behind such a hump is noted, or listed as a reaction if it binds by over 1.8 eV. Each search's energies count from the lowest, in DFT, of a few forms of the layer alone, among them any lower one that it had itself made. These reactions were searched, unless a note says otherwise: up to three sorts with the face itself, at the roomiest places that the layer leaves, and the likeliest of a few sorts of attack on the inhibitor. For each, the precursor was lowered into the layer from up to 32 starts, held with its bonds half made, and annealed. The lowest structures were climbed to saddles, or scanned along those bonds. Where the top was low, the precursor was also drawn back out by stages, to look for a higher point on its way in. DFT then converged the best path's top and its products, but didn't follow the path between them. A saddle has a negative curvature in DFT along the reacting bonds, and may have soft unstable motions besides. Where none was reached, the top is a structure that springs held, without the springs' energy, which can lie above or below the true saddle. Where the way in has a top too, the values are for the one whose free energy at 500 K is estimated to be higher, and each rate takes whichever is higher by its own method and temperature. One search or more was repeated with springs that keep the face's reacting atoms or the attacked inhibitor in place, as its first path had strayed. That can also bar a real path, such as one that pulls an atom out of the face. A second learned potential also annealed some of the best structures, and its structure is used where DFT found that clearly lower. A lower pose or path, or another reaction altogether, may exist.", "warnings": "The optimiser's points go through the program's interface for dynamics, which can warn of a trajectory's energy whenever the search jumps to an unrelated structure. A real change of electronic state at a given structure shows against its single point, and is then listed as a doubt.", "states": "All of these are r²SCAN+rVV10's, unless a key names another method. An atom's number is its place in the cell, and a bonded neighbour is any atom within about 1.3 times the sum of the covalent radii, which at a saddle can be a mere contact. Energies count from the surface before the step, with any arriving gas far away. Atoms' moments are Hirshfeld's. A slab's gap and edges are those of the whole thin slab at its k-points, surface states and underside included, so they aren't the material's own. The dipole is the whole cell's, and is positive where its positive end is on top. The room above a site is the mean distance to the inhibitors' nearest heavy atom from points 1.5, 3 and 4.5 Å above it, each counted up to 6 Å. Positions are those of the precursor and the atoms that hold it, with the vacuum along +z.", "rates": "Rates are by transition-state theory, from each named method's energies on r²SCAN+rVV10's structures, with a value for each temperature. The spread is the range of the methods' logarithms. rev-vdW-DF2 and optB88-vdW are close kin, so their agreement shows little. Gases are ideal, with their translation, rigid rotation, symmetry number and spin. Vibrations from the clean face are r²SCAN+rVV10's harmonic ones for the same sort of state without the inhibitor, so they leave out any entropy that crowding takes. Estimated vibrations come from a rule of ours, which turns a gas's rigid motions into soft vibrations and is fitted to calculated ones, so their prefactors are only typical ones. On 919 calculated states, most of them outside that fit, it misses the free energy's thermal part by 12% on average (about 13-fold in a rate at 280 °C), and by far more with bulky ligands, so it's shifted to match a like calculated state where there is one. Every site is taken to cover 0.2 nm², to match the calculated one, to ignore its neighbours and to trap each molecule that strikes it while it's empty. Desorption follows from that by detailed balance. “At once” marks a constant over kT/h, about 10¹³ s⁻¹, where this theory fails and no spread is given. A reaction's rate is how fast an unreacted site is converted for good, if that were its only reaction. A product can fall back until its by-product leaves, or until a further step uses it up, which is assumed to take a second. Only the time that a site spends unreacted is counted, so a rate can exceed that step's. The rate includes the wait for a molecule, so it can't exceed the collisions, and methods that all reach that limit may still differ on the barrier. Tunnelling, other conformers and a weakly bound molecule's free gliding are left out, so the spread isn't the whole error. These are single steps on an ideal face, and not rates of growth."}, "known_errors": ["This method's transition states missed our check against measurements: r²SCAN+rVV10 put 18 of 19, mostly of small molecules on silicon and metals, lower against the gas than experiments do, and was off by 0.38 eV on average (76% of their mean size, or 3.7 decades in a rate at 250 °C), and rev-vdW-DF2 by 0.30 eV (59%). A second check judged r²SCAN+rVV10's mean errors by pass marks that we fixed beforehand. Its measurements are mostly of small molecules, and its desorptions mostly of weakly bound ones, near 200 K. The 55 free-energy barriers to desorption from metals were 22% off, mostly too high, which passes, but is no better than guessing one value for all (rev-vdW-DF2 was 30% off, mostly too low, and misses). Without Au and Ag r²SCAN+rVV10's error is 32%, which would miss. The 31 on bare oxides and graphite were 18% off, which passes (rev-vdW-DF2 was 29% off, and misses). The 20 prefactors of desorption were 1.5 decades off, mostly too high, which only just passes, but is no better than guessing one value for all. The 16 free-energy barriers to a first reaction on metals were 26% off, mostly too low, which misses (rev-vdW-DF2 was 26% off, mostly too low, and misses). The 14 free-energy barriers to a layer's decomposition on metals were 51% off, mostly too high, which misses, and is no better than guessing one value for all (rev-vdW-DF2 was 50% off, and misses). The worst was four times too high, in a perfect layer that left its fragments no free site, and 3 more layers gave no value. The 10 chances that a precursor reacts at a collision were 4.2 decades off, too high in 8, which misses, and is no better than guessing one value for all (rev-vdW-DF2 was 4.0 decades off, too high in 8, and misses). About half of those references are our estimates from the dose that saturates a face, whereas the calculation is for its best site. The 12 chances that H₂ or CH₄ reacts at a collision with a metal were 1.6 decades off, too high in 12, which passes (rev-vdW-DF2 was 1.0 decades off, too high in 10, and passes). The 43 full layers' densities were 27% off, which misses. On metals the outcome was right for 42 of 43 molecules that react on heating, and 18 of 27 that leave whole, which misses. Another 5 of its slowest cases hadn't ended. No rate was checked for a precursor of Mo, Ru or Hf, on a native oxide, or for any precursor on a layer.", "The layer is one packing in a small periodic cell, on an ideal slab, and a missing molecule repeats in every cell. A real layer has a range of gaps, and boundaries and dirt, and can spread aside to make room. A co-reactant can also change it, as by hydrolysing a silane's remaining ligands. So these numbers don't say whether a real film grows. No barrier in a layer has been checked against a measurement.", "Forty cases on layers were searched again, from another seed and with twice the effort. In r²SCAN+rVV10, 76 bound states moved by 0.06 eV on average (5% of the binding), and three were lower by 0.2 to 0.9 eV. 126 reactions' tops moved by 0.15 eV (13% of their mean distance from the gas's level): 12 were lower by 0.2 to 1.3 eV, and 14 higher by 0.2 to 1.0. So the fastest rate at 250 °C moved over a hundredfold on 17 of 75 faces. Both searches share their potentials and their rules for sites, and can miss the same path.", "Outside the rates, energies are electronic ones, extrapolated to no smearing, with no zero-point, thermal or entropy terms and no spin–orbit coupling. They hold for this slab and coverage, and the slab's size wasn't varied for this case.", "These are calculated steps on ideal slabs, and no forecast of whether or where a film grows, even where the methods agree. A rule that we built on such steps called 22 of 50 published cases of selective deposition rightly (44%), where always saying “no selectivity” gets 25.", "The Al₂O₃ slab isn't in its lowest form. The values here count from the slab as it was prepared, unless they say otherwise."], "doubts": ["This is one patch of 1.1 nm² of one glass, whose sites differ from each other and from other patches'."], "on_the_full_layer": {"the_layer_alone": {"room_above_the_roomiest_site_Å": 2.9, "gap_eV": {"r²SCAN+rVV10": 4.34, "HSE06-D3(BJ)": 5.64}, "band_edges_from_the_vacuum_eV": {"r²SCAN+rVV10": {"highest_filled": -5.87, "lowest_empty": -1.53}, "HSE06-D3(BJ)": {"highest_filled": -6.76, "lowest_empty": -1.12}}, "dipole_e_Å": 0.2}, "binding": {"value": {"quantity": "adsorption energy of the whole precursor, which is negative where it binds", "eV": {"r²SCAN+rVV10": -1.28, "HSE06-D3(BJ)": -1.22, "optB88-vdW": -1.24, "rev-vdW-DF2": -0.94}, "agreement": "The slab's 4 methods with dispersion agree on the sign, and span 0.34 eV, or 27% of r²SCAN+rVV10's value."}, "held_by": "bonding of its Mo to an inhibitor's O", "shortest_distances_Å": {"its Mo to an inhibitor's O": 2.07}, "height_of_its_Mo_above_the_undisturbed_layer's_highest_heavy_atom_Å": 0.7, "bader_charge_of_the_bound_molecule_e": -0.15, "notes_on_the_results": {"doubts": ["The search met a form of the layer that lies 0.28 eV below the one that it was given, and its energies count from that."]}}, "reactions": [{"sort": "scission of its Mo–Cl bond", "equation": "MoCl₅ → MoCl₄* + Cl*"}, {"sort": "exchange of its Cl with the face's O–H", "equation": "O–H* + MoCl₅ → O–MoCl₄* + HCl", "outcome": "DFT converged a saddle.", "doubts": ["Its way in between the inhibitors wasn't followed all the way from the gas, and may have a higher point.", "Some of these results are doubtful; see the notes after them."], "values": [{"quantity": "energy of the saddle, from the layer and the gas apart", "eV": {"r²SCAN+rVV10": 1.62, "HSE06-D3(BJ)": 1.59, "optB88-vdW": 1.49, "rev-vdW-DF2": 1.77}, "agreement": "The slab's 4 methods with dispersion agree on the sign, and span 0.28 eV, or 17% of r²SCAN+rVV10's value."}, {"quantity": "barrier, from the bound precursor to the saddle", "eV": {"r²SCAN+rVV10": 2.9, "HSE06-D3(BJ)": 2.81, "optB88-vdW": 2.73, "rev-vdW-DF2": 2.71}, "agreement": "The slab's 4 methods with dispersion span 0.19 eV, or 7% of r²SCAN+rVV10's value."}, {"quantity": "that top less the same reaction's on the clean face, each from its own reactants apart, in its own cell and at its own best site, which needn't be the same one", "eV": {"r²SCAN+rVV10": 2.93, "HSE06-D3(BJ)": 3.04, "optB88-vdW": 2.72, "rev-vdW-DF2": 2.79}, "agreement": "The slab's 4 methods with dispersion agree on the sign, and span 0.32 eV, or 11% of r²SCAN+rVV10's value."}, {"quantity": "reaction energy with all the products on the surface, from the layer and the gas apart", "eV": {"r²SCAN+rVV10": 0.59, "HSE06-D3(BJ)": 0.37, "optB88-vdW": 0.58, "rev-vdW-DF2": 0.84}, "agreement": "The slab's 4 methods with dispersion agree on the sign, and span 0.47 eV, or 80% of r²SCAN+rVV10's value."}, {"quantity": "reaction energy with its last product in the gas, from the layer and the gas apart", "eV": {"r²SCAN+rVV10": 0.97, "HSE06-D3(BJ)": 0.69, "optB88-vdW": 0.9, "rev-vdW-DF2": 1.08}, "agreement": "The slab's 4 methods with dispersion agree on the sign, and span 0.39 eV, or 40% of r²SCAN+rVV10's value."}], "states": [{"state": "the reaction's top", "energy_eV": 1.62, "lengths_Å": {"H98–Cl143": 1.47, "Mo142–O71": 1.86, "O71–H98": 1.31, "Mo142–Cl143": 2.81}, "height_of_its_Mo_above_the_undisturbed_layer's_highest_heavy_atom_Å": 0.5, "other_changes_among_the_surface's_own_bonds": "Al65–O117 and Al87–O137 formed, and Al63–O77 and O71–Al86 parted", "bonded_neighbours_Å": {"O71": "Mo142 1.86, Al87 1.98", "H98": "Cl143 1.47", "Mo142": "O71 1.86, Cl145 2.26, Cl147 2.31, Cl144 2.32, Cl146 2.33, Cl143 2.81", "Cl143": "H98 1.47, Mo142 2.81"}, "bader_charges_e": {"O71": -1.16, "H98": 0.5, "Mo142": 2.2, "Cl143": -0.52}, "moments_muB": {"cell": 1.0, "Mo142": 0.8}, "gap_eV": {"r²SCAN+rVV10": 1.01, "HSE06-D3(BJ)": 2.22}, "dipole_e_Å": -0.91}, {"state": "the products on the surface", "energy_eV": 0.59, "lengths_Å": {"H98–Cl143": 1.31, "Mo142–O71": 1.69, "O71–H98": 1.83, "Mo142–Cl143": 4.15}, "height_of_its_Mo_above_the_undisturbed_layer's_highest_heavy_atom_Å": 1.3, "other_changes_among_the_surface's_own_bonds": "Al65–O117, Al83–O124 and Al87–O137 formed, and Al63–O77, O71–Al86 and O71–Al87 parted", "bonded_neighbours_Å": {"O71": "Mo142 1.69", "H98": "Cl143 1.31", "Mo142": "O71 1.69, Cl144 2.31, Cl145 2.32, Cl147 2.36, Cl146 2.36", "Cl143": "H98 1.31"}, "bader_charges_e": {"O71": -0.84, "H98": 0.38, "Mo142": 2.2, "Cl143": -0.37}, "moments_muB": {"cell": 1.0, "Mo142": 0.81}, "gap_eV": {"r²SCAN+rVV10": 1.8, "HSE06-D3(BJ)": 2.97}, "dipole_e_Å": -1.47}, {"state": "the surface without what leaves", "energy_eV": 0.97, "lengths_Å": {"Mo142–O71": 1.68}, "height_of_its_Mo_above_the_undisturbed_layer's_highest_heavy_atom_Å": 1.2, "other_changes_among_the_surface's_own_bonds": "Al65–O117, Al83–O124 and Al87–O137 formed, and Al63–O77, O71–Al86 and O71–Al87 parted", "bonded_neighbours_Å": {"O71": "Mo142 1.68", "Mo142": "O71 1.68, Cl144 2.31, Cl145 2.33, Cl147 2.37, Cl146 2.38"}, "bader_charges_e": {"O71": -0.83, "Mo142": 2.2}, "moments_muB": {"cell": 1.0, "Mo142": 0.81}, "gap_eV": {"r²SCAN+rVV10": 1.66, "HSE06-D3(BJ)": 2.72}, "dipole_e_Å": -1.73}], "notes_on_the_results": {"doubts": ["Its saddle wasn't followed down to the reactants and the products.", "Its product has a MoOCl₄ with no bond to the face or the layer. Whether that would stay wasn't calculated.", "The search met a form of the layer that lies 0.28 eV below the one that it was given, and its energies count from that.", "The search moved inhibitors by up to 2.1 Å across the face, and the energies include that. No barrier to those moves was calculated, so the layer may block more than this shows.", "The search drew one of the face's own O atoms 2.0 Å up, and the energies include that. No barrier to that was calculated.", "The search drew one of the face's own O atoms 3.0 Å up in the products, and the energies include that. No barrier to that was calculated.", "Bonds that the equation doesn't show have changed in the reaction's top (Al75–O137 parted), and its energy includes that.", "Bonds that the equation doesn't show have changed in the products on the surface (Al75–O137 and Al82–O130 parted), and its energy includes that.", "Bonds that the equation doesn't show have changed in the surface without what leaves (Al75–O137 parted), and its energy includes that."]}}, {"sort": "an attack at the O that anchors the inhibitor, with a ligand going to the face's Al", "equation": "[C₂H₃O₂]* + MoCl₅ → Cl* + [C₂H₃O₂]MoCl₄*", "outcome": "DFT converged a saddle. On the way in between the inhibitors, the potential found no hump that lay above both its own top of the reaction and a level 1.1 eV under the gas.", "doubts": ["Some of these results are doubtful; see the notes after them."], "values": [{"quantity": "energy of the saddle, from the layer and the gas apart", "eV": {"r²SCAN+rVV10": 0.96, "HSE06-D3(BJ)": 1.04, "optB88-vdW": 0.82, "rev-vdW-DF2": 1.12}, "agreement": "The slab's 4 methods with dispersion agree on the sign, and span 0.30 eV, or 31% of r²SCAN+rVV10's value."}, {"quantity": "barrier, from the bound precursor to the saddle", "eV": {"r²SCAN+rVV10": 2.25, "HSE06-D3(BJ)": 2.26, "optB88-vdW": 2.06, "rev-vdW-DF2": 2.06}, "agreement": "The slab's 4 methods with dispersion span 0.20 eV, or 9% of r²SCAN+rVV10's value."}, {"quantity": "reaction energy with all the products on the surface, from the layer and the gas apart", "eV": {"r²SCAN+rVV10": -0.22, "HSE06-D3(BJ)": -0.15, "optB88-vdW": -0.25, "rev-vdW-DF2": 0.03}, "agreement": "The slab's 4 methods with dispersion lie on both sides of zero, and span 0.28 eV, or 127% of r²SCAN+rVV10's value."}], "states": [{"state": "the reaction's top", "energy_eV": 0.96, "lengths_Å": {"Mo142–O137": 2.25, "Cl143–Al75": 2.37, "Mo142–Cl143": 3.36, "O137–Al75": 2.41}, "height_of_its_Mo_above_the_undisturbed_layer's_highest_heavy_atom_Å": 0.7, "bonded_neighbours_Å": {"Al75": "O88 1.81, O79 1.84, O77 1.92, O102 1.94, Cl143 2.37", "O137": "C136 1.27, Mo142 2.25", "Mo142": "O103 1.98, O137 2.25, Cl147 2.27, Cl145 2.28, Cl144 2.30, Cl146 2.35", "Cl143": "Al75 2.37"}, "bader_charges_e": {"Al75": 2.58, "O137": -1.27, "Mo142": 2.22, "Cl143": -0.77}, "moments_muB": {"cell": 1.0, "Mo142": 0.83}, "gap_eV": {"r²SCAN+rVV10": 0.68, "HSE06-D3(BJ)": 1.87}, "dipole_e_Å": -0.39}, {"state": "the products on the surface", "energy_eV": -0.22, "lengths_Å": {"Mo142–O137": 2.1, "Cl143–Al75": 2.29, "Mo142–Cl143": 5.76, "O137–Al75": 4.28}, "height_of_its_Mo_above_the_undisturbed_layer's_highest_heavy_atom_Å": 1.5, "bonded_neighbours_Å": {"Al75": "O88 1.78, O79 1.85, O77 1.87, O102 1.94, Cl143 2.29", "O137": "C136 1.26, Mo142 2.10", "Mo142": "O103 1.96, O137 2.10, Cl147 2.26, Cl146 2.28, Cl144 2.31, Cl145 2.33", "Cl143": "Al75 2.29"}, "bader_charges_e": {"Al75": 2.58, "O137": -1.24, "Mo142": 2.3, "Cl143": -0.8}, "moments_muB": {"cell": 1.0, "Mo142": 0.79}, "gap_eV": {"r²SCAN+rVV10": 0.56, "HSE06-D3(BJ)": 1.72}, "dipole_e_Å": -0.53}], "positions_Å": {"the reaction's top": "Al75 9.97 2.63 16.01; O77 9.45 0.98 15.17; O79 10.66 2.92 14.33; O88 8.72 3.87 15.59; O102 11.05 1.39 17.05; O103 11.08 2.05 19.19; C136 7.59 1.89 17.96; O137 8.72 2.47 18.07; Mo142 9.71 3.29 19.91; Cl143 11.41 4.14 17.14; Cl144 8.97 1.36 20.93; Cl145 8.99 5.21 18.93; Cl146 8.61 4.17 21.79; Cl147 11.59 4.26 20.75"}, "notes_on_the_results": {"doubts": ["Its saddle wasn't followed down to the reactants and the products.", "The search met a form of the layer that lies 0.28 eV below the one that it was given, and its energies count from that.", "Bonds that the equation doesn't show have changed in the reaction's top (Al68–O131 parted), and its energy includes that.", "Bonds that the equation doesn't show have changed in the products on the surface (Al68–O131 parted), and its energy includes that."]}}], "rates": {"celsius": [250, 400, 550], "gas_pressure_Pa": 10, "log10_collisions_with_a_site_per_second": [4.1, 4.1, 4.0], "the_whole_molecule": {"vibrations": "estimated", "entropy_of_adsorption_J_per_mol_K_at_400_C_and_1_bar": -182, "desorption": {"log10_prefactor_per_second_at_400_C": 17.4, "arrhenius_activation_energy_eV_at_400_C": {"r²SCAN+rVV10": 1.14, "rev-vdW-DF2": 0.79, "optB88-vdW": 1.09, "HSE06-D3(BJ)": 1.07}, "log10_rate_constant_per_second": {"r²SCAN+rVV10": [6.4, 8.8, 10.4], "rev-vdW-DF2": [9.7, 11.4, 12.5], "optB88-vdW": [6.8, 9.2, 10.7], "HSE06-D3(BJ)": [7.0, 9.3, 10.8], "spread": [3.3, 2.6, 2.1]}}, "log10_share_of_sites_taken_if_it_did_not_react": {"r²SCAN+rVV10": [-2.2, -4.8, -6.3], "rev-vdW-DF2": [-5.5, -7.3, -8.4], "optB88-vdW": [-2.6, -5.1, -6.6], "HSE06-D3(BJ)": [-2.8, -5.2, -6.7], "spread": [3.3, 2.5, 2.1]}}, "reactions": [{"equation": "MoCl₅ → MoCl₄* + Cl*"}, {"equation": "O–H* + MoCl₅ → O–MoCl₄* + HCl", "vibrations": "from the clean face and estimated", "over_its_transition_state_from_the_bound_molecule": {"log10_prefactor_per_second_at_400_C": 12.9, "arrhenius_activation_energy_eV_at_400_C": {"r²SCAN+rVV10": 2.81, "rev-vdW-DF2": 2.63, "optB88-vdW": 2.64, "HSE06-D3(BJ)": 2.73}, "log10_rate_constant_per_second": {"r²SCAN+rVV10": [-14.2, -8.2, -4.3], "rev-vdW-DF2": [-12.4, -6.8, -3.2], "optB88-vdW": [-12.5, -6.9, -3.3], "HSE06-D3(BJ)": [-13.4, -7.5, -3.8], "spread": [1.8, 1.4, 1.1]}}, "log10_reverse_rate_constant_per_second": {"r²SCAN+rVV10": [2.6, 4.7, 6.0], "rev-vdW-DF2": [3.5, 5.4, 6.6], "optB88-vdW": [3.7, 5.5, 6.7], "HSE06-D3(BJ)": [0.7, 3.2, 4.8], "spread": [3.0, 2.3, 1.9]}, "desorption_of_its_by_product": {"log10_prefactor_per_second_at_400_C": 14.8, "arrhenius_activation_energy_eV_at_400_C": {"r²SCAN+rVV10": 0.28, "optB88-vdW": 0.23, "HSE06-D3(BJ)": 0.23}, "log10_rate_constant_per_second": {"r²SCAN+rVV10": [12.1, 12.7, 13.1], "rev-vdW-DF2": ["at once", "at once", "at once"], "optB88-vdW": [12.6, 13.1, "at once"], "HSE06-D3(BJ)": [12.6, 13.1, "at once"]}}, "log10_chance_that_a_colliding_molecule_reacts_before_it_leaves": {"r²SCAN+rVV10": [-20.6, -17.0, -14.7], "rev-vdW-DF2": [-22.1, -18.2, -15.7], "optB88-vdW": [-19.3, -16.1, -13.9], "HSE06-D3(BJ)": [-20.3, -16.8, -14.6], "spread": [2.8, 2.1, 1.8]}, "log10_rate_per_site_per_second_if_it_were_the_only_reaction": {"r²SCAN+rVV10": [-16.4, -12.9, -10.7], "rev-vdW-DF2": [-17.9, -14.1, -11.6], "optB88-vdW": [-15.2, -12.0, -9.9], "HSE06-D3(BJ)": [-16.2, -12.8, -10.5], "spread": [2.7, 2.1, 1.7]}}, {"equation": "[C₂H₃O₂]* + MoCl₅ → Cl* + [C₂H₃O₂]MoCl₄*, where the inhibitor's group is in square brackets", "note": "By r²SCAN+rVV10 at 250 °C its product mostly falls back, so its rate rests on the assumed further step, and would be higher if that is quicker.", "vibrations": "estimated", "over_its_transition_state_from_the_bound_molecule": {"log10_prefactor_per_second_at_400_C": 13.2, "arrhenius_activation_energy_eV_at_400_C": {"r²SCAN+rVV10": 2.31, "rev-vdW-DF2": 2.12, "optB88-vdW": 2.12, "HSE06-D3(BJ)": 2.31}, "log10_rate_constant_per_second": {"r²SCAN+rVV10": [-9.0, -4.1, -0.9], "rev-vdW-DF2": [-7.2, -2.7, 0.2], "optB88-vdW": [-7.2, -2.7, 0.2], "HSE06-D3(BJ)": [-9.1, -4.1, -1.0], "spread": [1.9, 1.4, 1.2]}}, "log10_reverse_rate_constant_per_second": {"r²SCAN+rVV10": [1.3, 3.9, 5.6], "rev-vdW-DF2": [2.2, 4.6, 6.2], "optB88-vdW": [2.3, 4.7, 6.3], "HSE06-D3(BJ)": [1.3, 3.9, 5.6], "spread": [1.0, 0.8, 0.7]}, "log10_rate_of_first_reaching_its_product_per_site_per_second": {"r²SCAN+rVV10": [-11.2, -8.8, -7.2], "rev-vdW-DF2": [-12.7, -10.0, -8.2], "optB88-vdW": [-9.9, -7.8, -6.4], "HSE06-D3(BJ)": [-11.9, -9.4, -7.7], "spread": [2.8, 2.2, 1.8]}, "log10_rate_per_site_per_second_if_it_were_the_only_reaction": {"r²SCAN+rVV10": [-12.5, -12.7, -12.9], "rev-vdW-DF2": [-14.9, -14.6, -14.4], "optB88-vdW": [-12.2, -12.5, -12.7], "HSE06-D3(BJ)": [-13.2, -13.3, -13.3], "spread": [2.7, 2.1, 1.7]}}]}}, "on_the_layer_with_one_molecule_missing": {"doubts": ["Some of these results are doubtful; see the notes after them."], "the_layer_alone": {"room_above_the_roomiest_site_Å": 3.0, "gap_eV": {"r²SCAN+rVV10": 4.68, "HSE06-D3(BJ)": 5.75}, "band_edges_from_the_vacuum_eV": {"r²SCAN+rVV10": {"highest_filled": -5.97, "lowest_empty": -1.29}, "HSE06-D3(BJ)": {"highest_filled": -6.79, "lowest_empty": -1.04}}, "dipole_e_Å": 0.28}, "binding": {"origin": "It was proposed on the full layer, and DFT began from that layer's structures less the missing molecule, since the search here had found nothing as low.", "value": {"quantity": "adsorption energy of the whole precursor, which is negative where it binds", "eV": {"r²SCAN+rVV10": -1.26, "HSE06-D3(BJ)": -1.33, "optB88-vdW": -1.31, "rev-vdW-DF2": -1.02}, "agreement": "The slab's 4 methods with dispersion agree on the sign, and span 0.31 eV, or 25% of r²SCAN+rVV10's value."}, "held_by": "bonding of its Mo to an inhibitor's O", "shortest_distances_Å": {"its Mo to an inhibitor's O": 2.01}, "height_of_its_Mo_above_the_undisturbed_layer's_highest_heavy_atom_Å": 0.0, "bader_charge_of_the_bound_molecule_e": -0.23, "changes_among_the_surface's_own_bonds": "Al88–O119 formed, and Al63–O105 parted", "notes_on_the_results": {"doubts": ["The search met a form of the layer that lies 0.39 eV below the one that it was given, and its energies count from that."]}}, "reactions": [{"sort": "scission of its Mo–Cl bond", "equation": "MoCl₅ → MoCl₄* + Cl*"}, {"sort": "exchange of its Cl with the face's O–H", "equation": "O–H* + MoCl₅ → O–MoCl₄* + HCl"}, {"sort": "an attack at the O that anchors the inhibitor, with a ligand going to the face's Al", "equation": "[C₂H₃O₂]* + MoCl₅ → Cl* + [C₂H₃O₂]MoCl₄*", "outcome": "Its products didn't keep their bonds as DFT relaxed them."}], "rates": {"celsius": [250, 400, 550], "gas_pressure_Pa": 10, "log10_collisions_with_a_site_per_second": [4.1, 4.1, 4.0], "the_whole_molecule": {"vibrations": "estimated", "entropy_of_adsorption_J_per_mol_K_at_400_C_and_1_bar": -182, "desorption": {"log10_prefactor_per_second_at_400_C": 17.4, "arrhenius_activation_energy_eV_at_400_C": {"r²SCAN+rVV10": 1.11, "rev-vdW-DF2": 0.88, "optB88-vdW": 1.17, "HSE06-D3(BJ)": 1.18}, "log10_rate_constant_per_second": {"r²SCAN+rVV10": [6.6, 9.1, 10.5], "rev-vdW-DF2": [8.9, 10.8, 12.0], "optB88-vdW": [6.1, 8.6, 10.2], "HSE06-D3(BJ)": [6.0, 8.5, 10.1], "spread": [2.9, 2.3, 1.9]}}, "log10_share_of_sites_taken_if_it_did_not_react": {"r²SCAN+rVV10": [-2.5, -5.0, -6.5], "rev-vdW-DF2": [-4.7, -6.7, -7.9], "optB88-vdW": [-2.0, -4.6, -6.2], "HSE06-D3(BJ)": [-1.8, -4.4, -6.1], "spread": [2.9, 2.3, 1.8]}}, "reactions": [{"equation": "MoCl₅ → MoCl₄* + Cl*"}, {"equation": "O–H* + MoCl₅ → O–MoCl₄* + HCl"}]}, "notes_on_the_results": {"doubts": ["D3's coefficients for Mo switch near these structures, by a step of about 0.12 eV for each such atom, so HSE06-D3(BJ)'s values are less sure."]}}, "run_times": ["annealing of the layer with the learned potential PET-MAD and D3(BJ), 2 runs (136 to 141 atoms): 583 to 832 s each on 16 vCPUs (AMD EPYC, Intel Xeon).", "search for the precursor's poses on the layer with the learned potential PET-MAD and D3(BJ), 2 runs (142 to 147 atoms): 1,052 to 1,114 s each on 16 vCPUs (AMD EPYC).", "search for the precursor's reaction in the layer with the learned potential PET-MAD and D3(BJ), 9 runs (142 to 147 atoms): 2,501 to 4,994 s each on 16 vCPUs (AMD EPYC, Intel Xeon).", "r²SCAN+rVV10 relaxation of a molecule in the DFT code, with the learned potential PET-MAD choosing the steps, 2 runs (2 to 6 atoms): 15 to 104 s each on 8 vCPUs (AMD EPYC).", "r²SCAN+rVV10 single point of a molecule in the DFT code, with a search for lower electronic states, 2 runs (2 to 6 atoms): 16 to 59 s each on 8 vCPUs (AMD EPYC).", "r²SCAN+rVV10 relaxation, with the learned potential PET-MAD choosing the steps, 26 runs (136 to 147 atoms): 24 to 603 s each on 16 vCPUs (AMD EPYC, Intel Xeon).", "anneals by molecular dynamics, and relaxations with a learned potential, and not DFT, 9 runs (142 to 147 atoms): 71 to 176 s each on one shared H100.", "r²SCAN+rVV10 single point, with a search for lower electronic states, 17 runs (136 to 147 atoms): 64 to 282 s each on 16 vCPUs (AMD EPYC, Intel Xeon).", "r²SCAN+rVV10 held relaxation, with the learned potential PET-MAD choosing the steps, 2 runs (142 to 147 atoms): 337 to 383 s each on 16 vCPUs (AMD EPYC).", "r²SCAN+rVV10 search for a saddle in the DFT code, with the learned potential PET-MAD choosing the steps, 5 runs (142 to 147 atoms): 205 to 1,369 s each on 16 vCPUs (AMD EPYC).", "rev-vdW-DF2 single point, with a search for lower electronic states, 3 runs (136 to 142 atoms): 55 to 94 s each on 16 vCPUs (AMD EPYC).", "optB88-vdW single point, with a search for lower electronic states, 3 runs (136 to 142 atoms): 62 to 189 s each on 16 vCPUs (AMD EPYC).", "HSE06-D3(BJ) single point, with a search for lower electronic states (141 atoms): 16 s on one H100.", "rev-vdW-DF2 single point of a molecule in the DFT code, with a search for lower electronic states, 2 runs (2 to 6 atoms): 15 to 35 s each on 8 vCPUs (AMD EPYC).", "optB88-vdW single point of a molecule in the DFT code, with a search for lower electronic states, 2 runs (2 to 6 atoms): 11 to 36 s each on 8 vCPUs (AMD EPYC).", "HSE06-D3(BJ) single point of a molecule in the DFT code, with a search for lower electronic states (6 atoms): 16 s on one H200.", "HSE06-D3(BJ) single point of a molecule in the DFT code, with a search for lower electronic states (2 atoms): 14 s on 8 vCPUs (AMD EPYC).", "rev-vdW-DF2 single points on 7 structures in the DFT code, with a search for lower electronic states, 2 runs (142 to 147 atoms): 455 to 2,233 s each on 16 vCPUs (AMD EPYC, Intel Xeon).", "optB88-vdW single points on 7 structures in the DFT code, with a search for lower electronic states, 2 runs (142 to 147 atoms): 679 to 947 s each on 16 vCPUs (AMD EPYC, Intel Xeon).", "HSE06-D3(BJ) single points on 7 structures in the DFT code, with a search for lower electronic states, 2 runs (142 to 147 atoms): 127 s each on one H200.", "HSE06-D3(BJ) single point, with a search for lower electronic states (136 atoms): 24 s on one H200.", "HSE06-D3(BJ) single point, with a search for lower electronic states (142 atoms): 656 s on 16 vCPUs (AMD EPYC)."]}